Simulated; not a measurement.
{"formula": "CuAl2", "space_group": "I4/mcm", "property": "the elastic constants, and the bulk, shear and Young's moduli, in a hybrid", "method": {"name": "small strains in a hybrid, starting from the crystal as relaxed in r²SCANh", "program": "dft", "run_in": "r²SCANh", "as_run": ["The DFT code strained the relaxed crystal in r²SCANh. Its stresses are corrected for a coarse k-mesh by runs of r²SCAN. r²SCAN has next to no gap there, so that correction is rough. With unscreened exchange a metal's shear constants may be further off."], "in_general": "The crystal is strained slightly along each independent direction, in the hybrid that relaxed it and its own magnetic order. Each cell's atoms are relaxed on a coarse k-mesh, and r²SCAN's change of stress on a fine one corrects for that, except in a magnetic or correlated insulator, or where a strain nearly closes r²SCAN's gap. The moduli are Hill's means at 0 K. The DFT code relaxes the crystal and each strained cell's atoms, and gives the stresses. Our own scripts combine them and fit the constants.", "caveats": ["Those differ slightly, which adds to the error of any difference between the runs, and can by itself fail a check."]}, "caution": "Some of these results are doubtful; see the notes after them.", "structure": {"cell": {"a": 6.036, "c": 4.731}, "sites": [["Cu", "4a", 0, 0, 0.25], ["Al", "8h", 0.1596, 0.6596, 0]], "relaxed_in": "r²SCANh", "starting_structure": "a measured one from the Crystallography Open Database"}, "values": {"bulk_modulus_in_GPa": 115, "shear_modulus_in_GPa": 38, "Young's_modulus_in_GPa": 102}, "notes_on_the_results": {"notes": ["The DFT code strained the relaxed crystal in r²SCANh. Its stresses are corrected for a coarse k-mesh by runs of r²SCAN. r²SCAN has next to no gap there, so that correction is rough. With unscreened exchange a metal's shear constants may be further off.", "Elastic constants in GPa (atoms relaxed under strains of about 2%, x along a and y in the plane of a and b): C₁₁ = 206, C₁₂ = 66.8, C₁₃ = 67.4, C₃₃ = 221, C₄₄ = 15.7, C₆₆ = 56.6.", "A polycrystal, by Hill's mean: bulk modulus 115 GPa, shear modulus 37.6 GPa, Young's modulus 102 GPa, Poisson's ratio 0.35. The crystal is so anisotropic that the mean is only a rough guide, since Reuss's and Voigt's bounds put the shear modulus between 28.9 and 46.3 GPa.", "With 343 k-points on the coarse mesh in place of 216, the bulk and shear moduli are 115 and 42.7 GPa, and single strains' stiffnesses move by up to 49%.", "Held at the hybrid's lattice and not its own, and with its atoms relaxed, r²SCAN gives a bulk modulus of 116 GPa and a shear modulus of 44.6 GPa."], "on_the_method": {"caveats": ["With 343 k-points on the coarse mesh in place of 216, the bulk and shear moduli are 115 and 42.7 GPa, and single strains' stiffnesses move by up to 49%."]}}, "run_times": {"this_calculation": ["r²SCAN relaxation in a fixed cell for the elastic constants, 5 runs (6 atoms, 14×14×14 k-mesh): from 16 s (3 steps) to 2.5 min (4 steps) on 16 vCPUs, summing to 5.6 min.", "r²SCANh relaxation in a fixed cell for the elastic constants, 4 runs (6 atoms, 6×6×6 k-mesh): from 61 s to 97 s (both of those: 4 steps) on 16 vCPUs, summing to 5.3 min.", "r²SCAN single point for the elastic constants, 8 runs (6 atoms): from 5 s (6×6×6 k-mesh) to 6 s (7×7×7 k-mesh) on 4 vCPUs (Intel Xeon), summing to 42 s.", "r²SCAN single point for the elastic constants, 4 runs (6 atoms, 14×14×14 k-mesh): 4 to 15 s each on 16 vCPUs, summing to 35 s.", "r²SCANh single point for the elastic constants, 4 runs (6 atoms, 7×7×7 k-mesh): 33 to 45 s each on 16 vCPUs, summing to 2.7 min.", "Together these used 3.8 vCPU-hours."]}}